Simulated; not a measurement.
{"formula": "Mg2VRh5B2", "space_group": "P4/mbm", "property": "orbital make-up of the electronic states", "method": {"name": "r²SCAN, with Löwdin's projections of the states", "program": "our DFT code", "known_error": "In our tests on 61 crystals, our DFT code and VASP agreed within 0.05 eV on a centre and 1 point on a share nine times in ten, but another choice of orbitals often changes a share by 10 to 60% of itself, and typically moves a centre by 0.1 eV, or by 0.3 for an early metal's d and 0.7 for a metal's p."}, "notes": ["Our DFT code projects the states on free atoms' orbitals, made orthogonal by Löwdin's method, and our own script averages over energy, so counts and shares are approximate.", "A shell's centre is the mean energy of the middle 80% of its filled states, over all its element's atoms, and its marks are the means around their 10% and 90% points. Its count includes its share of the bonds, so a formally empty shell has one too.", "Energies are from the Fermi level, and states are counted down to −12 eV, or −17 for V 3d and B 2p. A shell may have gaps between its marks, so its centre is a mean and needn't be a level. Weight in a distant band can pull a mark far out, and the centre too.", "Densities of states are of both spins, and are converged to about 5%, except beside narrow peaks and in dips. Those at the Fermi level are averaged over about 0.1 eV, so beside a steep edge they take in its tail.", "The rest of the states lies in shells that aren't named, such as most elements' outer s, or in no orbital, as between the atoms. Most metals' empty p shells aren't projected on, so their neighbours' counts and shares take in part of that weight.", "The remaining notes are on the crystal's structure and ground state.", "r²SCAN can give a metal moments that are too large, or that the real one lacks, and can choose the wrong order."], "caution": "The crystal's structure or ground state is in some doubt; see the notes after the results.", "values": {"filled_shells": {"V 3d": {"electrons_per_atom": 3.7, "centre_eV": -2.48, "lower_mark_eV": -4.6, "upper_mark_eV": -0.3}, "Rh 4d": {"electrons_per_atom": 8.4, "centre_eV": -3.22, "lower_mark_eV": -5.7, "upper_mark_eV": -1.3}, "B 2p": {"electrons_per_atom": 2.5, "centre_eV": -4.81, "lower_mark_eV": -6.6, "upper_mark_eV": -1.4}}, "states_at_the_fermi_level_per_eV_per_atom": 0.27, "mean_states_per_eV_per_atom_in_ranges_from_the_fermi_level": {"−1.5 to 0 eV": 0.55, "−0.3 to 0 eV": 0.33, "0 to 0.3 eV": 0.3, "0 to 1.5 eV": 0.63}, "shares_at_the_fermi_level_percent": {"Rh 4d": 45, "V 3d": 35, "B 2p": 7, "the rest": 13}, "states_at_the_fermi_level_per_eV_per_atom_of_its_element": {"V 3d": 0.95, "Rh 4d": 0.25, "B 2p": 0.099}}, "structure": {"cell": {"a": 9.364, "c": 2.897}, "sites": [["Mg", "4g", 0.1765, 0.6765, 0], ["V", "2a", 0, 0, 0], ["Rh", "2c", 0, 0.5, 0.5], ["Rh", "8j", 0.071, 0.2149, 0.5], ["B", "4g", 0.3761, 0.8761, 0]], "relaxed_in": "r²SCAN", "starting_structure": "a calculated one from the Materials Cloud three-dimensional crystals database, as copied in the data set Massive Atomic Diversity"}, "ground_state": {"method": "r²SCAN", "program": "our DFT code", "energy_above_hull_meV_per_atom": 4, "magnetic_order": "antiferromagnetic", "kind_of_order_is_decided_in_this_method": false}, "notes_on_the_results": {"notes": ["Within 1.5 eV of the Fermi level the density of states, per eV and atom and averaged over about 0.1 eV, is highest (1.02) at −1.45 eV. Within 1.5 eV of the Fermi level it is lowest (0.27) at +0.05 eV.", "The remaining notes are on the crystal's structure and ground state.", "The magnetic order is undecided, since the lowest states are too close to rank with confidence."]}, "run_times": {"this_property": ["Our DFT code, r²SCAN single point with density of states (40 atoms, 108 k-points, 575-point k-mesh for the density of states, spin-polarised): 4.0 min on 16 vCPUs (AMD EPYC)."]}}